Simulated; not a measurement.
{"material": "amorphous Al₀.₉Mg₀.₁O₀.₈₈N₀.₃₈ on GaN", "family": "amorphous insulators on GaN and silicon carbide", "design": {"channel": "GaN", "host": "Al", "guest": "Mg", "share": 0.1, "nitrogen": 0.3}, "what": "one cell of amorphous Al₀.₉Mg₀.₁O₀.₈₈N₀.₃₈", "formula": "Al52Mg6N22O51", "method": "Quenched from the melt with the learned potential PET-MAD, which also gave the vibrations, and relaxed with its cell in r²SCAN (our DFT code). The gap with vibrations is from one snapshot, so its difference from the gap at rest is noisy. A gap is at Γ. It passes over one filled level for every 20 anions, and up to as many empty ones that are spread over fewer than ten atoms. The optical permittivity is from r²SCAN in VASP.", "check_against_measurements": {"summary": "Barriers for holes were compared with 18 photoemission values from three groups, mostly of simple oxides on GaN. A change of insulator within one group's values was 0.63 eV off, against 1.03 eV for predicting no change, but among the metal oxides alone it was hardly better than predicting no change. Barriers for electrons failed the same check (1.6 eV off, no better than no change), and oxynitrides, the interface's own dipole and the other properties are unchecked.", "properties": {"barrier for holes": {"bar": "missed, with an error in a change of 0.63 eV, where 0.5 was allowed and predicting no change gives 1.03", "least_change_taken_as_resolved": "0.65 eV"}}, "failed": {"barrier for electrons": "an error in a change of 1.63 eV, against a bar of 0.50 and 1.60 for predicting no change"}}, "known_limit": "Against 12 measured cases on GaN and SiC, ten of this method's conduction edges were within about 0.8 eV, as often high as low. MgO's was about 3 eV too low, and that of an oxide of Al and Ti 1.5 eV too high. So a change in the barrier for electrons between insulators was no better than predicting none.", "caveats": ["By our own rule, a cell is partly crystallised if its cations' strongest Bragg peak is over half a perfect crystal's. Glassy ones have 0.15 to 0.4 of it, and some lie between.", "The hybrid's gaps of these glasses can miss those of real films by about 2 eV either way. Silica's is 9.9 eV against a measured 8.9 (Afanas'ev and Stesmans, 2000), and MgO's barriers on GaN are 2.3 eV for holes and 0.1 for electrons, against a measured 1.2 and 2.8 (Supardan and colleagues, 2019)."], "quench_ps": 13.8, "partly_crystallised": false, "gap_ev": {"r2scan": 3.43, "hse06": 4.331, "dielectric_dependent_pbe0": 5.763, "dielectric_dependent_pbe0_with_vibrations": 5.552}, "cations": {"Al": {"anions_around": 4.115, "median_bond_angstrom": 1.819}, "Mg": {"anions_around": 4.333, "median_bond_angstrom": 2.046}}, "largest_force_left_ev_angstrom": 0.056, "structure_from_learned_potential": {"lattice_angstrom": [[11.711, 0.0, 0.0], [0.0, 11.711, 0.0], [0.0, 0.0, 11.711]], "sites_fractional": [["O", 0.2312, 0.7925, 0.4438], ["O", 0.5442, 0.9501, 0.1867], ["Al", 0.8364, 0.5008, 0.957], ["O", 0.9164, 0.721, 0.1012], ["O", 0.5408, 0.6366, 0.2349], ["Al", 0.062, 0.2241, 0.0841], ["O", 0.1977, 0.0813, 0.3312], ["Mg", 0.601, 0.323, 0.0108], ["O", 0.0526, 0.1016, 0.8186], ["Al", 0.5334, 0.9705, 0.3405], ["O", 0.1419, 0.7169, 0.0359], ["Al", 0.6617, 0.9153, 0.0911], ["O", 0.2226, 0.997, 0.59], ["Al", 0.7131, 0.7019, 0.7948], ["O", 0.7738, 0.833, 0.8318], ["Al", 0.6852, 0.981, 0.5464], ["O", 0.8239, 0.0726, 0.8258], ["Al", 0.7872, 0.14, 0.1058], ["Al", 0.7347, 0.3303, 0.518], ["O", 0.3059, 0.6776, 0.2435], ["Al", 0.2133, 0.6374, 0.7465], ["Al", 0.3121, 0.8081, 0.3186], ["Al", 0.0342, 0.6277, 0.1049], ["Al", 0.3926, 0.467, 0.6683], ["O", 0.0306, 0.2463, 0.2345], ["O", 0.6277, 0.9733, 0.9502], ["Al", 0.2879, 0.4036, 0.4474], ["N", 0.3296, 0.679, 0.8416], ["N", 0.8564, 0.3377, 0.4026], ["Al", 0.4129, 0.3546, 0.1969], ["Al", 0.137, 0.2195, 0.8293], ["N", 0.3662, 0.4003, 0.8133], ["O", 0.4079, 0.6476, 0.4474], ["N", 0.7548, 0.5639, 0.24], ["O", 0.1148, 0.5366, 0.8044], ["N", 0.404, 0.9513, 0.7747], ["O", 0.9033, 0.0468, 0.3411], ["O", 0.6542, 0.1702, 0.0496], ["Al", 0.8508, 0.5552, 0.5688], ["Al", 0.4103, 0.9184, 0.1063], ["Al", 0.9195, 0.344, 0.7261], ["Al", 0.7133, 0.9676, 0.8263], ["O", 0.5523, 0.5596, 0.0195], ["Al", 0.0978, 0.8599, 0.0122], ["Mg", 0.1246, 0.4519, 0.6475], ["Al", 0.8367, 0.7769, 0.9696], ["Al", 0.2378, 0.5472, 0.197], ["N", 0.7195, 0.4897, 0.5012], ["O", 0.9031, 0.4082, 0.8561], ["N", 0.1307, 0.3242, 0.9599], ["N", 0.818, 0.2679, 0.6402], ["O", 0.4135, 0.3854, 0.5408], ["N", 0.4186, 0.7769, 0.05], ["Mg", 0.4847, 0.574, 0.8572], ["Al", 0.0515, 0.5151, 0.3697], ["Al", 0.9347, 0.9778, 0.1033], ["O", 0.6764, 0.9823, 0.3927], ["O", 0.9497, 0.4532, 0.6193], ["O", 0.3066, 0.2487, 0.4348], ["O", 0.7312, 0.4298, 0.0288], ["Mg", 0.6357, 0.2619, 0.2944], ["N", 0.2789, 0.1511, 0.8221], ["Al", 0.6294, 0.5829, 0.5918], ["N", 0.659, 0.0358, 0.6963], ["Al", 0.7942, 0.7069, 0.1852], ["Al", 0.5079, 0.019, 0.6761], ["Al", 0.3022, 0.0667, 0.6865], ["O", 0.9779, 0.5227, 0.0137], ["Al", 0.153, 0.8713, 0.556], ["Al", 0.3286, 0.1756, 0.0798], ["N", 0.0888, 0.5585, 0.2312], ["O", 0.467, 0.0929, 0.3951], ["Al", 0.9499, 0.0486, 0.9017], ["O", 0.5258, 0.2223, 0.8826], ["O", 0.4525, 0.847, 0.3699], ["N", 0.7868, 0.9838, 0.1516], ["O", 0.1859, 0.1305, 0.1009], ["O", 0.7617, 0.6296, 0.6696], ["N", 0.3346, 0.457, 0.2932], ["N", 0.9507, 0.8987, 0.9645], ["N", 0.6942, 0.765, 0.0735], ["Al", 0.0477, 0.4463, 0.9035], ["O", 0.3984, 0.7625, 0.6243], ["Al", 0.8078, 0.4848, 0.3618], ["Al", 0.4073, 0.2454, 0.7915], ["Al", 0.3178, 0.0102, 0.8965], ["Al", 0.4887, 0.7854, 0.508], ["O", 0.8286, 0.0343, 0.5633], ["N", 0.2656, 0.545, 0.6161], ["N", 0.5633, 0.3711, 0.1863], ["O", 0.7803, 0.7957, 0.3075], ["O", 0.0696, 0.3088, 0.7211], ["Al", 0.2816, 0.4063, 0.9519], ["Al", 0.4173, 0.5948, 0.3098], ["N", 0.4072, 0.0546, 0.0218], ["Al", 0.9739, 0.3269, 0.51], ["O", 0.3757, 0.2056, 0.2208], ["O", 0.2193, 0.9192, 0.9586], ["Al", 0.2898, 0.6851, 0.5463], ["O", 0.0672, 0.927, 0.1566], ["N", 0.9374, 0.13, 0.0442], ["O", 0.0078, 0.1826, 0.4722], ["Al", 0.2956, 0.6939, 0.9938], ["Al", 0.9048, 0.2089, 0.3155], ["O", 0.8026, 0.6365, 0.9019], ["O", 0.0216, 0.9097, 0.5071], ["Al", 0.3355, 0.134, 0.3451], ["O", 0.5433, 0.9239, 0.5563], ["O", 0.2752, 0.5371, 0.0448], ["Al", 0.959, 0.0364, 0.4834], ["O", 0.6091, 0.261, 0.4665], ["O", 0.5654, 0.7248, 0.801], ["O", 0.6158, 0.7069, 0.5067], ["Al", 0.5482, 0.1019, 0.9691], ["Mg", 0.6608, 0.6771, 0.352], ["Al", 0.6432, 0.4973, 0.1413], ["Mg", 0.135, 0.2317, 0.3729], ["N", 0.118, 0.3998, 0.4555], ["Al", 0.4232, 0.7898, 0.7727], ["O", 0.1696, 0.7456, 0.6455], ["Al", 0.461, 0.238, 0.5152], ["N", 0.4323, 0.1584, 0.6471], ["O", 0.7799, 0.2122, 0.2338], ["Al", 0.5455, 0.6965, 0.0832], ["Al", 0.178, 0.014, 0.2015], ["O", 0.5294, 0.5299, 0.6882], ["O", 0.9239, 0.572, 0.4312], ["O", 0.3591, 0.3218, 0.0516], ["Al", 0.7911, 0.1229, 0.6853], ["O", 0.2997, 0.9229, 0.2152], ["Al", 0.7941, 0.9469, 0.3029]]}, "structure_after_r2scan": {"lattice_angstrom": [[11.832, -0.108, 0.192], [-0.108, 11.579, 0.128], [0.192, 0.128, 11.662]], "sites_fractional": [["O", 0.2324, 0.7927, 0.4471], ["O", 0.5441, 0.9543, 0.1854], ["Al", 0.8379, 0.5003, 0.9615], ["O", 0.9141, 0.7168, 0.0997], ["O", 0.5373, 0.6297, 0.229], ["Al", 0.065, 0.2216, 0.0814], ["O", 0.1885, 0.0744, 0.3356], ["Mg", 0.5984, 0.3293, 0.0132], ["O", 0.0593, 0.0984, 0.8101], ["Al", 0.5327, 0.9796, 0.3391], ["O", 0.1408, 0.7148, 0.0355], ["Al", 0.6617, 0.9157, 0.0895], ["O", 0.2364, 0.9988, 0.5857], ["Al", 0.7132, 0.7023, 0.7977], ["O", 0.7743, 0.835, 0.8317], ["Al", 0.6854, 0.9845, 0.5422], ["O", 0.8293, 0.0714, 0.8195], ["Al", 0.7905, 0.1438, 0.1015], ["Al", 0.7382, 0.3306, 0.5171], ["O", 0.3046, 0.6765, 0.2458], ["Al", 0.2152, 0.6364, 0.751], ["Al", 0.3155, 0.8062, 0.3214], ["Al", 0.0316, 0.6241, 0.106], ["Al", 0.3903, 0.4656, 0.6648], ["O", 0.033, 0.2478, 0.2305], ["O", 0.6281, 0.9769, 0.9497], ["Al", 0.282, 0.3992, 0.4509], ["N", 0.3308, 0.6761, 0.8433], ["N", 0.8589, 0.3418, 0.3999], ["Al", 0.4083, 0.3499, 0.2019], ["Al", 0.141, 0.2193, 0.8271], ["N", 0.3663, 0.401, 0.8142], ["O", 0.4075, 0.6512, 0.4439], ["N", 0.7491, 0.5642, 0.2442], ["O", 0.1112, 0.5383, 0.8064], ["N", 0.4063, 0.9508, 0.7755], ["O", 0.906, 0.0407, 0.3337], ["O", 0.6588, 0.1752, 0.0477], ["Al", 0.8498, 0.5597, 0.5708], ["Al", 0.4119, 0.9185, 0.1075], ["Al", 0.9205, 0.3464, 0.7296], ["Al", 0.7138, 0.9692, 0.8243], ["O", 0.5514, 0.5555, 0.0154], ["Al", 0.0971, 0.8586, 0.011], ["Mg", 0.1178, 0.4584, 0.6448], ["Al", 0.8388, 0.7771, 0.967], ["Al", 0.2347, 0.546, 0.199], ["N", 0.722, 0.4902, 0.5067], ["O", 0.9012, 0.4027, 0.8628], ["N", 0.1332, 0.3221, 0.9595], ["N", 0.8326, 0.2672, 0.6321], ["O", 0.4107, 0.3831, 0.536], ["N", 0.4203, 0.7774, 0.0486], ["Mg", 0.4797, 0.5675, 0.8548], ["Al", 0.0479, 0.5138, 0.3733], ["Al", 0.9352, 0.9779, 0.1004], ["O", 0.6742, 0.9931, 0.3875], ["O", 0.9467, 0.462, 0.6255], ["O", 0.2932, 0.2443, 0.4408], ["O", 0.7301, 0.4319, 0.037], ["Mg", 0.6409, 0.2625, 0.2934], ["N", 0.2816, 0.1508, 0.8226], ["Al", 0.631, 0.5855, 0.5928], ["N", 0.6626, 0.0386, 0.6933], ["Al", 0.7909, 0.7078, 0.1847], ["Al", 0.5121, 0.0217, 0.6774], ["Al", 0.3084, 0.0666, 0.6875], ["O", 0.9769, 0.518, 0.0166], ["Al", 0.159, 0.8739, 0.5598], ["Al", 0.3273, 0.1732, 0.0837], ["N", 0.0865, 0.5564, 0.2325], ["O", 0.4631, 0.0999, 0.3982], ["Al", 0.953, 0.0482, 0.8951], ["O", 0.5284, 0.228, 0.8834], ["O", 0.4526, 0.853, 0.3708], ["N", 0.786, 0.9849, 0.1457], ["O", 0.1851, 0.1262, 0.1017], ["O", 0.7588, 0.6353, 0.6687], ["N", 0.3279, 0.4534, 0.2952], ["N", 0.9536, 0.8983, 0.9618], ["N", 0.6938, 0.7641, 0.0714], ["Al", 0.0463, 0.4418, 0.9054], ["O", 0.4003, 0.7613, 0.625], ["Al", 0.8092, 0.4908, 0.3643], ["Al", 0.4114, 0.247, 0.7932], ["Al", 0.3222, 0.0106, 0.8985], ["Al", 0.4904, 0.7878, 0.5073], ["O", 0.8299, 0.0286, 0.5555], ["N", 0.2651, 0.5438, 0.6176], ["N", 0.5577, 0.3679, 0.1923], ["O", 0.7731, 0.7979, 0.3056], ["O", 0.0683, 0.3128, 0.7257], ["Al", 0.2815, 0.4056, 0.9545], ["Al", 0.4127, 0.5909, 0.309], ["N", 0.4092, 0.0566, 0.0224], ["Al", 0.9668, 0.3204, 0.5136], ["O", 0.3647, 0.1999, 0.2267], ["O", 0.2215, 0.9179, 0.9595], ["Al", 0.2912, 0.6864, 0.5486], ["O", 0.0638, 0.9245, 0.1551], ["N", 0.9403, 0.1311, 0.0378], ["O", 0.0015, 0.1797, 0.4638], ["Al", 0.2955, 0.6954, 0.9949], ["Al", 0.9066, 0.2112, 0.3137], ["O", 0.8055, 0.6359, 0.9002], ["O", 0.0281, 0.9098, 0.5155], ["Al", 0.3253, 0.1274, 0.3565], ["O", 0.5455, 0.9265, 0.5564], ["O", 0.2743, 0.5362, 0.0469], ["Al", 0.9613, 0.0294, 0.4743], ["O", 0.6147, 0.2597, 0.4677], ["O", 0.5665, 0.7242, 0.8007], ["O", 0.6147, 0.7084, 0.5039], ["Al", 0.5521, 0.1066, 0.9707], ["Mg", 0.6513, 0.6752, 0.348], ["Al", 0.6383, 0.4984, 0.1478], ["Mg", 0.1327, 0.2339, 0.3683], ["N", 0.1127, 0.3996, 0.461], ["Al", 0.4257, 0.7884, 0.7731], ["O", 0.1751, 0.7486, 0.6526], ["Al", 0.4653, 0.2374, 0.5132], ["N", 0.4393, 0.1612, 0.6496], ["O", 0.7843, 0.2114, 0.2326], ["Al", 0.5446, 0.6943, 0.0755], ["Al", 0.1747, 0.0082, 0.2049], ["O", 0.5262, 0.528, 0.6849], ["O", 0.9232, 0.5782, 0.4314], ["O", 0.3574, 0.3218, 0.0554], ["Al", 0.7997, 0.119, 0.6777], ["O", 0.2992, 0.922, 0.2172], ["Al", 0.7903, 0.9495, 0.2982]]}, "run_times": ["r²SCAN and HSE06 on the channel's crystal in our DFT code (4 atoms): 11 s on 16 vCPUs (Intel Xeon).", "melt, quench and vibrations of the glass with PET-MAD, 6 runs (131 atoms): 2,316 to 3,597 s each on 4 vCPUs (AMD EPYC).", "r²SCAN relaxation of the glass in our DFT code, 6 runs (131 atoms): 83 to 249 s each on 16 vCPUs (AMD EPYC, Intel Xeon).", "levels of the glass in our DFT code, once with HSE06 and twice with dielectric-dependent PBE0, 6 runs (131 atoms): 194 to 344 s each on 16 vCPUs (AMD EPYC, Intel Xeon).", "melt and quench of the insulator on the channel with PET-MAD, 10 runs (314 atoms): 769 to 3,253 s each on 16 vCPUs (AMD EPYC, Intel Xeon).", "r²SCAN relaxation of the stack in our DFT code, 10 runs (404 atoms): 302 to 786 s each on 16 vCPUs (AMD EPYC, Intel Xeon)."]}